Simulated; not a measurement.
{"formula": "Y2GeS", "space_group": "R-3m", "property": "band gap", "method": {"name": "HSE06, without phonons or spin–orbit coupling", "program": "dft", "known_error": "In our tests HSE06 closed several narrow gaps, of up to 0.3 eV, and an optical one of 0.75 eV. A zero can also be false where the real crystal has a lower symmetry."}, "notes": ["The calculation keeps the crystal's symmetry, so it could miss a gap that needs orbitals or charges to order, or atoms to pair."], "values": {"band_gap_eV": 0.0}, "structure": {"cell": {"a": 4.055, "c": 19.905}, "sites": [["Y", "6c", 0, 0, 0.2513], ["Ge", "3a", 0, 0, 0], ["S", "3b", 0, 0, 0.5]], "relaxed_in": "r²SCAN", "starting_structure": "a calculated one from the Alexandria database"}, "ground_state": {"method": "r²SCAN", "program": "dft", "energy_above_hull_meV_per_atom": 36, "band_gap_eV": 0.0, "magnetic_order": "none"}, "notes_on_the_results": {"notes": ["The remaining notes are on the crystal's structure and ground state.", "The crystal lies 36 meV per atom above another structure of this formula, one from Alexandria in space group I4_1/amd."]}, "run_times": {"this_property": ["HSE06 single point with band energies (4 atoms, 196 k-points, bands at 3 k-points): 22 s on 16 vCPUs (Intel Xeon)."]}}